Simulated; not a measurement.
{"formula": "La3ScIn2", "space_group": "Ibam", "property": "magnetic ground state among collinear orders", "method": {"name": "r²SCAN", "program": "dft", "known_error": "On metals with no moment on V to Ni or in an f shell in our tests, it told rightly whether a magnet has a net moment or is an antiferromagnet in 4 of 7, gave moments to 7 of 18 that have no magnetic order, and made weak magnets' moments several times too large. Its competing phases and elements may have used any of our builds. Put on one zero, their energies agreed within 0.13 meV per atom in nine of ten, but about one magnetic run in fifty ended in another state."}, "notes": ["The moments are spins alone, and a site's is that within a sphere whose radius is about 0.4 of its atom's shortest bond.", "A label such as La1 counts that element's sites, in the structure's order.", "The polarisation is averaged over about 0.1 eV.", "r²SCAN can give a metal moments that are too large, or that the real one lacks, and can choose the wrong order."], "caution": "Some of these results are doubtful; see the notes after them.", "values": {"magnetic_order": "ferromagnetic", "kind_of_order_is_decided_in_this_method": true, "net_moment_μB_per_formula_unit": 2.24, "magnetisation_T": 0.13, "site_moments_μB": {"La1": 0.28, "La2": 0.2, "Sc": 0.46, "In": -0.06}, "spin_polarisation_at_fermi_level_percent": 75, "list_of_orders": [{"order": "parallel spins", "energy_meV_per_magnetic_atom": 0}, {"order": "another order (0.3 μB on only 1/3 of the La)", "energy_meV_per_magnetic_atom": 26}, {"order": "spins opposed in all of the La2–La2 pairs at 6.95 Å (0.2 μB on only 2/3 of the La and no moment on Sc)", "energy_meV_per_magnetic_atom": 48}]}, "structure": {"cell": {"a": 6.798, "b": 17.06, "c": 6.726}, "sites": [["La", "4a", 0, 0, 0.25], ["La", "8j", 0.2517, 0.1782, 0], ["Sc", "4b", 0.5, 0, 0.25], ["In", "8j", 0.2295, 0.3733, 0]], "relaxed_in": "r²SCAN", "starting_structure": "a calculated one from the Alexandria database"}, "ground_state": {"method": "r²SCAN", "program": "dft", "energy_above_hull_meV_per_atom": 53}, "notes_on_the_results": {"notes": ["By their coarse meshes of k-points, the list's energies can be several meV off.", "This is the lowest state found from 22 collinear starts. The list's distances and energies, per magnetic atom, are from rougher runs with fewer k-points, on the structure relaxed from parallel spins. With the two compared states relaxed and with the full k-points, the best other state lies 24 meV per magnetic atom higher. The list leaves out further states, from +82 up. The atoms that count as magnetic here are 1/3 of the La and all of the Sc."]}}